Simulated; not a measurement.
{"formula": "Tl3AsSeS3", "space_group": "P6_3", "property": "Bader charges", "method": {"name": "r²SCAN+rVV10, with Bader's analysis of the density", "program": "our DFT code", "known_error": "In our tests on over 100 crystals, our DFT code's and VASP's mean charges of an element differed by 0.01 e in the median, and by about 0.3 e at most, in perchlorates, where our DFT code's match a calculation with all the electrons."}, "notes": ["A Bader charge is not an oxidation state: in a salt it's usually smaller, and in an alloy it also counts how the atoms share the space.", "Our own script averages the atoms' charges, and gives any maximum of the density on a bond between two like atoms of a non-metal or metalloid to those atoms.", "The values leave out spin–orbit coupling.", "The remaining notes are on the crystal's structure and ground state.", "The gap in r²SCAN+rVV10 is typically 20 to 30% too narrow, by our tests."], "structure": {"cell": {"a": 9.471, "c": 6.062}, "sites": [["Tl", "6c", 0.0475, 0.3211, 0], ["As", "2b", "1/3", "2/3", 0.3833], ["Se", "2b", "1/3", "2/3", -0.0017], ["S", "6c", 0.1015, 0.4635, 0.4899]], "relaxed_in": "r²SCAN+rVV10", "starting_structure": "a calculated one, made by putting other elements into a structure from the Materials Project or the Crystallography Open Database and relaxing it with the learned potential PET-OMat"}, "values": {"mean_charges_e": {"Tl": 0.57, "As": 1.04, "Se": -0.52, "S": -0.75}, "mean_basin_volumes_Å3": {"Tl": 35.1, "As": 14.4, "Se": 28.6, "S": 27.9}}, "ground_state": {"method": "r²SCAN+rVV10", "program": "our DFT code", "energy_above_hull_meV_per_atom": 40, "magnetic_order": "none"}, "run_times": {"this_property": ["Our DFT code, r²SCAN+rVV10 single point with Bader charges (16 atoms, 96 k-points): 75 s on 4 vCPUs (Intel Xeon)."]}}